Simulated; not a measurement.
{"formula": "Ti2Pd3Pt", "space_group": "Cmmm", "property": "optical response and colour of a metal", "method": {"name": "r²SCAN", "program": "dft", "known_error": "In our tests on 21 metals, its reflectance near 633 nm missed the measured one by 4 percentage points in the median, but by 19 to 28 in copper, TiN and AuAl₂, and in an earlier test by 38 in VN."}, "notes": ["The spectrum is that of independent particles, without local fields or spin–orbit coupling. The free electrons' damping isn't calculated, but taken as 0.1 eV. The transitions between bands are smeared by 0.1 eV, and their lifetimes, which would smooth peaks and dips, are left out.", "A reflectance is a flat surface's at normal incidence, and the colour is that of its mirror reflection in daylight. They and ε are means over polarisations. The film is free-standing and has that mean ε, and the sunlight is AM1.5G. The sphere is far smaller than the wavelength, and a value for a range is a mean over photon energy. The dip is the lowest clear local minimum from 390 to 750 nm, and its place is only rough.", "These are the figures of the magnetic order that is given, and can change much with that order. The plasma energy and colour can be far off if the moments are false.", "The lowest plasmon is taken as the first energy at which ε₁ rises through zero with an ε₂ under 2, or under 5 if that zero is sharp. The strongest peak of energy loss can lie far higher. Over 8 eV ε₁ often grazes zero, so the plasmon can be many eV wide, and another zero could have counted. Its energy hasn't been tested against measurement.", "The remaining notes are on the crystal's structure and ground state.", "r²SCAN can give a metal moments that are too large, or that the real one lacks, and can choose the wrong order."], "structure": {"cell": {"a": 3.912, "b": 11.881, "c": 3.898}, "sites": [["Ti", "4i", 0, 0.3414, 0], ["Pd", "2c", 0.5, 0, 0.5], ["Pd", "4j", 0, 0.1695, 0.5], ["Pt", "2a", 0, 0, 0]], "relaxed_in": "r²SCAN", "starting_structure": "a calculated one from the Alexandria database"}, "values": {"unscreened_plasma_energy_of_free_electrons_eV": 3.52, "least_unscreened_plasma_energy_over_polarisations_eV": 2.9, "polarisation_of_plasmon_and_onset": "along c", "lowest_plasmon_eV": 10.09, "interband_onset_eV": null, "reflectance_percent": {"450 nm": 56, "550 nm": 56, "633 nm": 55, "650 nm": 55}, "permittivity_at_633_nm": {"ε1": 8.3, "ε2": 27}, "dip_in_reflectance": {"wavelength_nm": 490, "reflectance_percent": 55}, "interband_ε2": {"0.5 eV": 48, "0.75 eV": 34, "1 eV": 36, "1.25 eV": 36, "1.5 eV": 32, "2 eV": 27, "3 eV": 25, "5 eV": 7.8}, "colour_CIELAB": {"L*": 79, "a*": 0, "b*": 0, "C*": 0}, "sunlight_absorbed_by_an_opaque_piece_percent": 42, "daylight_through_a_10_nm_film_percent": 16, "width_of_hyperbolic_range_eV": 0.0, "absorption_of_a_small_sphere_in_water_um2_per_um3": {"400 to 700 nm": 9.5, "700 to 1350 nm": 3.8}, "mean_interband_ε2_from_800_to_2500_nm": 36}, "ground_state": {"method": "r²SCAN", "program": "dft", "energy_above_hull_meV_per_atom": 86, "magnetic_order": "ferromagnetic"}, "notes_on_the_results": {"notes": ["The free electrons' plasma energy is 3.52 eV (3.3 along a, 2.9 along b and 4.2 along c). The plasmon is given for light polarised along c, where the crystal conducts best. That polarisation's ε₁ first rises through zero at 0.80 eV, but with an ε₂ of 25 that is too damped to count as a plasmon. The lowest zero that is sharp, or has little loss, is the plasmon at 10.09 eV.", "For light polarised along c, the ε₂ of the transitions between bands is already over 1 at 0.3 eV, the lowest energy that is looked at, so no onset is given. A clear window, in which it stays under 1 just above the plasmon, is looked for only where the plasmon lies under 5 eV.", "At 633 nm, depending on the polarisation, it reflects 56% along a, 57% along b and 52% along c, a contrast of 5 points.", "The absorption of a small sphere of it in water has no strong, clear peak between 0.5 and 5 eV, but rises to 60 μm² per μm³ by 5 eV. The sphere's plasmon needs ε₁ near −3.5 and a small ε₂.", "From 2.77 eV to 3.36 eV, ε₁ is negative for one polarisation and positive for another, and that is the widest of several such stretches. But to count as hyperbolic it has to be larger in size than ε₂ in both, and no such range is 0.05 eV wide. Within that stretch it comes nearest at 3.00 eV, where ε is −1.6 + 23i along a, −2.5 + 28i along b and 1.9 + 24i along c."]}, "run_times": {"this_property": ["r²SCAN single point with independent-particle optics (6 atoms, 1,080 k-points, 540-point k-mesh for the optics, 109 bands, k·p interpolation between the k-points, spin-polarised): 89 s on 16 vCPUs (Intel Xeon)."]}}